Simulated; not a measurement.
{"formula": "Zr4RhCu", "space_group": "I422", "property": "orbital make-up of the electronic states", "method": {"name": "r²SCAN, with Löwdin's projections of the states", "program": "our DFT code", "known_error": "In our tests on 61 crystals, our DFT code and VASP agreed within 0.05 eV on a centre and 1 point on a share nine times in ten, but another choice of orbitals often changes a share by 10 to 60% of itself, and typically moves a centre by 0.1 eV, or by 0.3 for an early metal's d and 0.7 for a metal's p."}, "notes": ["Our DFT code projects the states on free atoms' orbitals, made orthogonal by Löwdin's method, and our own script averages over energy, so counts and shares are approximate.", "A shell's centre is the mean energy of the middle 80% of its filled states, over all its element's atoms, and its marks are the means around their 10% and 90% points. Its count includes its share of the bonds, so a formally empty shell has one too.", "Energies are from the Fermi level, and states are counted down to −12 eV, or −17 for Zr 4d. A shell may have gaps between its marks, so its centre is a mean and needn't be a level. Weight in a distant band can pull a mark far out, and the centre too.", "Densities of states are of both spins, and are converged to about 5%, except beside narrow peaks and in dips. Those at the Fermi level are averaged over about 0.1 eV, so beside a steep edge they take in its tail.", "The rest of the states lies in shells that aren't named, such as most elements' outer s, or in no orbital, as between the atoms. Most metals' empty p shells aren't projected on, so their neighbours' counts and shares take in part of that weight."], "caution": "The crystal's structure or ground state is in some doubt; see the notes after the results.", "structure": {"cell": {"a": 6.603, "c": 5.315}, "sites": [["Zr", "8j", 0.3383, 0.8383, 0.25], ["Rh", "2a", 0, 0, 0], ["Cu", "2b", 0, 0, 0.5]], "relaxed_in": "r²SCAN", "starting_structure": "a calculated one, made by putting other elements into a structure from the Materials Project or the Crystallography Open Database and relaxing it with the learned potential PET-OMat"}, "values": {"filled_shells": {"Zr 4d": {"electrons_per_atom": 3.1, "centre_eV": -1.52, "lower_mark_eV": -3.9, "upper_mark_eV": -0.2}, "Rh 4d": {"electrons_per_atom": 8.3, "centre_eV": -3.13, "lower_mark_eV": -4.2, "upper_mark_eV": -1.6}, "Cu 3d": {"electrons_per_atom": 9.6, "centre_eV": -3.7, "lower_mark_eV": -4.2, "upper_mark_eV": -2.6}}, "states_at_the_fermi_level_per_eV_per_atom": 1.07, "mean_states_per_eV_per_atom_in_ranges_from_the_fermi_level": {"−1.5 to 0 eV": 1.03, "−0.3 to 0 eV": 1.13, "0 to 0.3 eV": 0.9, "0 to 1.5 eV": 0.94}, "shares_at_the_fermi_level_percent": {"Zr 4d": 74, "Rh 4d": 5, "Cu 3d": 2, "the rest": 19}, "states_at_the_fermi_level_per_eV_per_atom_of_its_element": {"Zr 4d": 1.18, "Rh 4d": 0.34, "Cu 3d": 0.12}}, "ground_state": {"method": "r²SCAN", "program": "our DFT code", "energy_above_hull_meV_per_atom": 12, "magnetic_order": "none"}, "notes_on_the_results": {"notes": ["Within 1.5 eV of the Fermi level the density of states, per eV and atom and averaged over about 0.1 eV, is highest (1.71) at −0.50 eV. It stays above half of that from −0.93 to +0.18 eV. Within 1.5 eV of the Fermi level it is lowest (0.50) at −1.15 eV.", "The remaining notes are on the crystal's structure and ground state.", "The crystal lies 12 meV per atom above another structure of this formula, one from our own calculations in space group P4/nbm."]}, "run_times": {"this_property": ["Our DFT code, r²SCAN single point with density of states (6 atoms, 9×9×9 k-mesh, 16×16×16 k-mesh for the density of states): 23 s on 16 vCPUs (AMD EPYC)."]}}